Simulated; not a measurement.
{"formula": "Mg2SnSiAs4", "space_group": "I-4", "property": "Seebeck coefficient against doping and temperature", "of": {"carriers": "electrons"}, "method": {"name": "Boltzmann equation at a constant relaxation time, on HSE06's bands with spin–orbit coupling, as our own script fitted them to its levels and r²SCAN's", "program": "The DFT code and BoltzTraP2 26.3.1"}, "notes": ["BoltzTraP2 interpolated the bands from 296 k-points that symmetry leaves distinct, and misses further points near the edges by about 1 meV.", "Each mass is that of one parabolic band with as many electrons and the same conductivity or Seebeck coefficient.", "The values without an axis are for grains of all orientations side by side.", "While one sign of carrier conducts, the coefficient depends on how the relaxation time changes with energy, and not on its length. The second set of values has scattering in proportion to the density of states, which in doped crystals missed measurements by more, nearly always falling short, and sometimes had the wrong sign.", "Doping only moves the Fermi level in the static crystal's bands, which is crude at 10²¹ per cm³. Phonon drag and polarons are left out, and whether the crystal can be so doped or so heated isn't calculated.", "The remaining notes are on the crystal's structure and ground state.", "The gap in r²SCAN+rVV10 is typically 20 to 30% too narrow, by our tests."], "caution": "Some of these results are doubtful; see the notes after them.", "values": {"net_doping_per_cm3": [1e+18, 1e+19, 1e+20, 1e+21], "seebeck_coefficient_microvolt_per_K": {"300 K": [-277, -138, -105, -47], "600 K": [-479, -303, -186, -90], "900 K": [-612, -420, -254, -125]}, "seebeck_coefficient_with_scattering_by_density_of_states_microvolt_per_K": {"300 K": [-200, -41, 14, -1], "600 K": [-321, -136, -11, -8], "900 K": [-419, -226, -66, -16]}, "seebeck_coefficient_by_axis_microvolt_per_K": {"a": {"300 K": [-277, -132, -96, -49], "600 K": [-466, -290, -177, -94], "900 K": [-603, -411, -250, -130]}, "c": {"300 K": [-280, -164, -128, -43], "600 K": [-522, -346, -206, -82], "900 K": [-637, -443, -264, -114]}}, "conductivity_over_relaxation_time_1e18_per_ohm_m_s": {"300 K": [0.16, 1.3, 7.9, 55], "600 K": [0.1, 0.93, 7.2, 52], "900 K": [0.072, 0.7, 6.3, 47]}, "conductivity_over_relaxation_time_by_axis_1e18_per_ohm_m_s": {"a": {"300 K": [0.19, 1.6, 8.4, 55], "600 K": [0.12, 1.1, 7.6, 53], "900 K": [0.078, 0.76, 6.6, 49]}, "c": {"300 K": [0.088, 0.73, 6.9, 53], "600 K": [0.07, 0.68, 6.4, 49], "900 K": [0.059, 0.59, 5.6, 43]}}, "undoped_seebeck_coefficient_microvolt_per_K": {"900 K": -420}, "undoped_seebeck_coefficient_with_scattering_by_density_of_states_microvolt_per_K": {"900 K": -922}, "undoped_seebeck_coefficient_by_axis_microvolt_per_K": {"a": {"900 K": -483}, "c": {"900 K": -275}}, "undoped_conductivity_over_relaxation_time_1e18_per_ohm_m_s": {"900 K": 5.2e-05}, "undoped_conductivity_over_relaxation_time_by_axis_1e18_per_ohm_m_s": {"a": {"900 K": 5.4e-05}, "c": {"900 K": 4.7e-05}}, "undoped_carriers_of_each_sign_per_cm3": {"900 K": 490000000000000.0}, "fermi_level_above_the_conduction_band_bottom_eV": {"300 K": [-0.01, 0.08, 0.19, 0.4], "600 K": [-0.12, 0.01, 0.16, 0.38], "900 K": [-0.28, -0.1, 0.09, 0.35]}, "conductivity_mass_in_electron_masses": {"300 K": [0.18, 0.22, 0.36, 0.52], "600 K": [0.28, 0.3, 0.39, 0.55], "900 K": [0.39, 0.4, 0.45, 0.6]}, "seebeck_mass_in_electron_masses": {"300 K": [0.18, 0.25, 0.82, 1.6], "600 K": [0.45, 0.52, 0.91, 1.6], "900 K": [0.84, 0.87, 1.1, 1.6]}, "highest_power_factor_over_relaxation_time_1e10_W_per_m_K2_s": {"300 K": 12, "600 K": 42, "900 K": 74}, "doping_at_that_power_factor_per_cm3": {"300 K": 1e+21, "600 K": 1e+21, "900 K": 1e+21}, "seebeck_coefficient_at_that_power_factor_microvolt_per_K": {"300 K": -47, "600 K": -90, "900 K": -125}, "with_a_coefficient_of_at_least_100_microvolt_per_K": {"highest_power_factor_over_relaxation_time_1e10_W_per_m_K2_s": {"300 K": 9.2, "600 K": 40}, "doping_at_that_power_factor_per_cm3": {"300 K": 1e+20, "600 K": 7e+20}, "seebeck_coefficient_at_that_power_factor_microvolt_per_K": {"300 K": -101, "600 K": -100}}, "gap_of_these_bands_eV": 1.85}, "structure": {"cell": {"a": 5.979, "c": 11.294}, "sites": [["Mg", "2a", 0, 0, 0], ["Mg", "2c", 0, 0.5, 0.25], ["Sn", "2b", 0, 0, 0.5], ["Si", "2d", 0, 0.5, 0.75], ["As", "8g", 0.2297, 0.268, 0.8665]], "relaxed_in": "r²SCAN+rVV10", "starting_structure": "a calculated one from the Open Quantum Materials Database"}, "ground_state": {"method": "r²SCAN+rVV10", "program": "dft", "energy_above_hull_meV_per_atom": 3, "magnetic_order": "none"}, "notes_on_the_results": {"notes": ["The bands are r²SCAN's, corrected by a fit to HSE06's own levels at 51 k-points. Near the edges the fit misses a point that is left out of it by about 3 meV, on average.", "The bands have a gap of 1.85 eV, against a gap of 1.55 eV in r²SCAN with spin–orbit coupling.", "Within 0.3 eV of their bottom, the conduction bands have minima at Γ (one valley), at the zone-boundary point k = (0, 0, 1) (one valley, 0.14 eV higher), at the zone-boundary point k = (0.5, 0.5, 0) (2 valleys, 0.16 eV higher) and at Γ (one valley, 0.17 eV higher). Here k is in the reciprocal axes of the conventional cell. Valleys with a barrier of under 15 meV between them count as one.", "The undoped values hang on the gap, and the coefficient above all on the assumption that electrons and holes have the same relaxation time. At 900 K they hold only for a perfect crystal, since a real one's defects can outnumber so few carriers. At 900 K the coefficient can be tens of μV/K off, since the sums count no state over 18 kT from the Fermi level. At 300 and 600 K the gap is too wide for the sums to give them.", "The highest power factor is sought among the dopings of 10¹⁷ to 10²¹ per cm³ that give the coefficient the carriers' own sign, and leave the Fermi level within 0.5 eV of the gap. At 300, 600 and 900 K it is still rising at one of those limits. At 300 and 600 K its coefficient is under 100 μV/K in size, so the carriers' own conduction of heat would leave a poor thermoelectric."], "on_the_method": {"known_error": "In our only tests with gaps over 1 eV in r²SCAN, on three oxides and TiCoSb, whose gaps reach 2.2 eV, it fell short of all 14 measured coefficients, typically by a third."}}, "run_times": {"this_property": ["r²SCAN single point, 2 runs (8 atoms): 8 s (4×4×4 k-mesh) and 13 s (200 k-points) on 4 vCPUs (AMD EPYC).", "r²SCAN single point with band energies, 2 runs (8 atoms, 4×4×4 k-mesh): 10 s (bands at 18 k-points) and 19 s (bands at 62 k-points) on 4 vCPUs (AMD EPYC).", "r²SCAN+SOC single point with band energies, 6 runs (8 atoms, 4×4×4 k-mesh): from 10 s (bands at 15 k-points) to 29 s (bands at 87 k-points) on 16 vCPUs (AMD EPYC), summing to 2.1 min.", "r²SCAN+SOC single point with band energies, 2 runs (8 atoms, 4×4×4 k-mesh): 20 s (bands at 3 k-points) and 27 s (bands at 5 k-points) on 4 vCPUs (AMD EPYC).", "Gaussian-process model of a hybrid's correction to the bands, 3 runs: 3 s each on 4 vCPUs (Intel Xeon), summing to 9 s.", "HSE06+SOC single point with band energies, 2 runs (8 atoms, 16 k-points, light settings): 4.0 min (bands at 20 k-points) and 4.3 min (bands at 26 k-points) on 16 vCPUs (AMD EPYC).", "BoltzTraP2, band interpolation and Boltzmann transport (8 atoms, 16 bands, 296 irreducible k-points): 16 s on 4 vCPUs (Intel Xeon).", "BoltzTraP2, band interpolation and search for valleys (8 atoms, 16 bands, 296 irreducible k-points): 15 s on 4 vCPUs (Intel Xeon).", "Together these used 2.9 vCPU-hours."]}}